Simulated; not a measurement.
{"material": "amorphous Si₇₅P₁₈Al₇ oxide", "family": "silicate glasses and oxynitrides", "design": {"base": "Si", "second": "P", "second_percent": 18, "third": "Al", "third_percent": 7, "fourth": null, "fourth_percent": 0, "nitrogen": 0}, "nominal_atomic_percent": {"Al": 2.29, "O": 67.27, "P": 5.89, "Si": 24.55}, "method": "One cell of this glass, which learned potentials quenched from the melt and DFT then relaxed. One cell's values scatter about the glass's. Springs kept the hot anions from pairing. So fast a quench leaves more disorder than a real glass has, and the composition may really crystallise or unmix. VASP then calculated the cells in r²SCAN+rVV10 at one k-point, without spin. A cell counts as relaxed if no force is over 0.15 eV/Å. A learned potential proposes how the ions follow a strain or a field, and directions in which it slides are pinned. That can leave one cell's modulus a fifth too high. The moduli are Voigt's averages, an upper bound. Neighbours are counted within 1.32 times the cation's usual distance to its three nearest anions, and their means are over the cations. The mean bond length averages each kind of bond's median. The formation energy is from the elements' crystals and molecules, whose runs had their own cutoff and k-meshes, with no correction. The electrons' responses are plain r²SCAN's. The spectrum is of independent electrons on a finer mesh, with the empty bands raised by HSE06's shift. Tauc's line is fitted where α is 30,000 to 200,000 per cm, and no gap is given where it ends well below the cells' lowest transitions. The index is at 633 nm, from ε∞ in a finite field, with that spectrum's dispersion.", "check_against_measurements": {"summary": "Against measurements on dense films and bulk glasses of oxides and oxynitrides, this method's mean error, and its root-mean-square error in a change, were: density 1% low and 5% (45 cases); Young's modulus 18% low and 21% (29 cases); index 1% high and 3% (34 cases); dielectric constant κ 3% low and 37% (76 cases); Tauc gap 13% low and 23% (31 cases, and 1 with no value). Over amorphous materials of all sorts, they were 1% high and 2% for 50 bond lengths, and 1% high and 13% for 53 coordination numbers. No formation energy or thermal conductivity was compared.", "properties": {"density": {"bar": "met", "least_change_taken_as_resolved": "12%"}, "Young's modulus": {"bar": "missed, with an error in a change of 21% (23% among films), against a bar of 11% and 64% for predicting no change", "least_change_taken_as_resolved": "26%"}, "refractive index": {"bar": "missed, with an error in a change of 4.1% among films, against a bar of 3.5% and 19% for predicting no change", "least_change_taken_as_resolved": "7%"}, "dielectric constant κ": {"bar": "missed, with an error in a change of 37% (45% among films), against a bar of 15% and 90% for predicting no change", "least_change_taken_as_resolved": "57%"}, "Tauc gap": {"bar": "missed, with an error in a change of 23%, against a bar of 9% and 39% for predicting no change", "least_change_taken_as_resolved": "26%"}, "mean bond length": {"bar": "missed, with an error in a change of 2.7% among films, against a bar of 2% and 22% for predicting no change", "least_change_taken_as_resolved": "4%"}, "mean coordination number": {"bar": "missed, with an error in a change of 13% (15% among films), against a bar of 10% and 69% for predicting no change", "least_change_taken_as_resolved": "17%"}}}, "atoms_in_the_cell": {"Al": 2, "O": 66, "P": 6, "Si": 24}, "density_g_per_cm3": 2.085, "youngs_modulus_gpa": 42.035, "mean_coordination": 4.031, "mean_bond_length_angstrom": 1.621, "formation_energy_ev_per_atom": -2.783, "bulk_modulus_gpa": 30.646, "shear_modulus_gpa": 16.531, "failures": [], "structure_from_the_learned_potential": {"cubic_cell_side_angstrom": 11.637, "positions_angstrom": {"Al": [[6.192, 6.73, 0.087], [5.388, 0.387, 3.644]], "O": [[11.029, 0.078, 7.834], [7.688, 9.857, 0.991], [9.514, 9.886, 5.523], [9.742, 4.393, 9.2], [1.777, 10.282, 2.952], [6.579, 8.267, 10.857], [11.191, 0.955, 1.142], [3.666, 1.861, 8.858], [0.498, 2.756, 5.282], [10.684, 2.312, 10.52], [10.384, 6.757, 8.799], [0.285, 5.86, 1.74], [7.506, 5.613, 0.105], [3.632, 11.307, 7.452], [1.548, 7.79, 2.918], [5.908, 10.463, 4.204], [0.221, 10.633, 11.35], [1.605, 10.149, 6.861], [4.82, 3.293, 6.903], [5.44, 1.42, 5.084], [2.428, 8.879, 4.966], [1.426, 11.094, 9.249], [1.019, 8.483, 10.254], [4.627, 3.391, 0.318], [4.88, 4.123, 9.488], [2.757, 10.926, 11.385], [7.289, 3.523, 1.756], [0.522, 4.962, 9.129], [9.296, 1.218, 6.139], [10.888, 5.725, 11.032], [9.034, 1.798, 8.695], [10.066, 8.867, 10.306], [11.528, 0.04, 5.053], [0.411, 3.508, 0.66], [4.802, 11.232, 9.759], [11.605, 9.162, 4.233], [2.529, 6.674, 9.334], [5.866, 1.099, 7.751], [8.743, 1.343, 1.661], [9.634, 4.416, 1.196], [2.714, 4.483, 10.667], [6.036, 7.857, 1.473], [1.318, 1.239, 11.028], [0.065, 4.972, 6.458], [4.73, 5.873, 11.231], [5.212, 10.033, 0.449], [4.541, 9.402, 6.185], [2.958, 11.409, 5.044], [10.637, 1.863, 3.425], [8.218, 3.207, 10.922], [7.3, 2.875, 6.379], [2.222, 7.193, 0.414], [6.29, 1.139, 2.409], [8.078, 2.338, 3.961], [7.101, 10.502, 6.659], [1.56, 1.241, 3.411], [2.724, 4.263, 8.053], [3.915, 0.25, 2.688], [11.326, 9.188, 8.104], [3.66, 8.794, 10.329], [7.147, 8.428, 5.566], [9.744, 3.673, 5.549], [8.818, 8.656, 7.779], [11.067, 2.684, 7.444], [11.493, 8.327, 0.948], [10.049, 10.986, 3.037]], "P": [[1.478, 9.041, 3.841], [11.188, 3.643, 6.183], [6.524, 9.067, 0.593], [1.449, 11.371, 10.751], [4.318, 4.404, 10.963], [10.778, 5.472, 9.514]], "Si": [[2.453, 7.761, 10.525], [2.617, 0.008, 3.497], [9.337, 2.875, 9.851], [4.523, 0.514, 8.442], [0.05, 2.039, 0.095], [10.096, 1.351, 7.532], [8.226, 9.349, 6.4], [3.153, 10.315, 6.227], [2.154, 5.117, 9.269], [8.097, 4.236, 0.582], [4.049, 3.336, 8.297], [11.116, 4.83, 0.815], [11.435, 9.038, 11.147], [10.08, 0.813, 2.312], [0.267, 1.465, 4.324], [5.852, 2.102, 6.443], [6.028, 9.711, 5.587], [0.528, 10.548, 7.934], [10.592, 10.454, 4.478], [0.999, 7.287, 1.478], [4.223, 10.228, 10.855], [8.551, 2.523, 5.451], [10.077, 8.411, 8.73], [7.513, 2.082, 2.452]]}}, "structure_relaxed_by_dft": {"cubic_cell_side_angstrom": 11.619, "positions_angstrom": {"Al": [[6.168, 6.729, 0.057], [5.425, 0.34, 3.601]], "O": [[10.993, 0.068, 7.854], [7.611, 9.826, 1.07], [9.513, 9.901, 5.535], [9.705, 4.385, 9.229], [1.784, 10.311, 2.961], [6.565, 8.284, 10.856], [11.293, 0.982, 1.195], [3.628, 1.823, 8.793], [0.515, 2.803, 5.326], [10.609, 2.292, 10.561], [10.389, 6.727, 8.777], [0.237, 5.885, 1.764], [7.48, 5.62, 0.118], [3.643, 11.193, 7.446], [1.548, 7.821, 2.92], [5.887, 10.385, 4.16], [0.174, 10.654, 11.271], [1.582, 10.14, 6.811], [4.787, 3.243, 6.838], [5.484, 1.37, 5.039], [2.445, 8.886, 4.953], [1.446, 11.065, 9.207], [0.994, 8.484, 10.247], [4.729, 3.433, 0.272], [4.875, 4.085, 9.413], [2.704, 10.9, 11.369], [7.265, 3.519, 1.786], [0.504, 4.887, 9.177], [9.285, 1.206, 6.138], [10.859, 5.757, 11.025], [8.994, 1.787, 8.702], [10.022, 8.826, 10.293], [11.538, 0.085, 5.082], [0.429, 3.549, 0.624], [4.771, 11.214, 9.758], [11.612, 9.193, 4.251], [2.472, 6.642, 9.319], [5.843, 1.067, 7.716], [8.82, 1.412, 1.632], [9.604, 4.393, 1.164], [2.746, 4.443, 10.631], [5.964, 7.819, 1.464], [1.303, 1.259, 10.941], [0.025, 4.992, 6.538], [4.731, 5.884, 11.109], [5.151, 10.004, 0.47], [4.546, 9.326, 6.157], [3.006, 11.389, 5.038], [10.668, 1.918, 3.445], [8.133, 3.202, 10.909], [7.286, 2.857, 6.367], [2.185, 7.171, 0.413], [6.382, 1.053, 2.389], [8.109, 2.319, 3.949], [7.079, 10.47, 6.623], [1.608, 1.293, 3.456], [2.689, 4.225, 8.02], [3.936, 0.275, 2.662], [11.313, 9.162, 8.097], [3.627, 8.771, 10.311], [7.166, 8.391, 5.536], [9.74, 3.662, 5.571], [8.803, 8.628, 7.762], [11.041, 2.675, 7.464], [11.474, 8.37, 0.968], [10.063, 11.026, 3.06]], "P": [[1.486, 9.064, 3.837], [11.169, 3.66, 6.229], [6.461, 9.05, 0.624], [1.424, 11.37, 10.697], [4.349, 4.403, 10.885], [10.755, 5.452, 9.518]], "Si": [[2.418, 7.737, 10.505], [2.651, 0.047, 3.501], [9.278, 2.862, 9.868], [4.502, 0.474, 8.41], [0.071, 2.062, 0.095], [10.064, 1.344, 7.548], [8.223, 9.325, 6.382], [3.146, 10.238, 6.182], [2.135, 5.075, 9.248], [8.047, 4.227, 0.59], [4.019, 3.3, 8.235], [11.083, 4.846, 0.817], [11.388, 9.045, 11.132], [10.133, 0.864, 2.325], [0.308, 1.515, 4.358], [5.847, 2.068, 6.404], [6.023, 9.647, 5.552], [0.524, 10.527, 7.903], [10.597, 10.483, 4.501], [0.976, 7.297, 1.493], [4.177, 10.21, 10.846], [8.55, 2.514, 5.446], [10.062, 8.38, 8.714], [7.546, 2.068, 2.438]]}}, "run_times": ["melt and quench on the learned potential PET-MAD-S 1.6 (with VASP's single points, to correct its pressure), 6 runs (97 to 101 atoms): 5,665 to 7,804 s each on 4 vCPUs (AMD EPYC).", "r²SCAN+rVV10 relaxation in VASP, 6 runs (97 to 101 atoms): 275 to 1,672 s each on 16 vCPUs (AMD EPYC, Intel Xeon).", "r²SCAN response to a field in VASP, 4 runs (97 to 101 atoms): 1,272 to 2,409 s each on 16 vCPUs (AMD EPYC).", "r²SCAN response to a field in VASP (again, by damped steps, as the Born charges had missed their sum rule), 2 runs (98 to 101 atoms): 1,337 to 2,002 s each on 16 vCPUs (Intel Xeon).", "r²SCAN+rVV10 force constants in VASP, 4 runs (97 to 101 atoms): 390 to 975 s each on 16 vCPUs (AMD EPYC, Intel Xeon).", "r²SCAN+rVV10 elastic constants in VASP, 6 runs (97 to 101 atoms): 513 to 1,623 s each on 16 vCPUs (AMD EPYC, Intel Xeon).", "HSE06 levels in VASP, 4 runs (97 to 101 atoms): 137 to 202 s each on 16 vCPUs (AMD EPYC, Intel Xeon).", "r²SCAN optical spectrum in VASP, 4 runs (97 to 101 atoms): 566 to 917 s each on 16 vCPUs (AMD EPYC)."]}